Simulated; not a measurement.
{"formula": "YOF", "space_group": "R-3m", "property": "point defect", "of": {"defect": "interstitial Mo"}, "method": {"name": "r²SCAN supercell at one k-point, searched from several starting structures in PBEsol, corrected for its size, and set against HSE06's band edges, with the energies of the states that are stable or nearly so from a larger supercell of 132 atoms", "program": "VASP 6.6.1, with our DFT code for the band edges and the permittivity, and pydefect 0.10.1 for the correction", "known_error": "Twenty-nine levels of Ti to Cu, nearly all in tetrahedral semiconductors, were 0.2 eV from measured ones on average, but both in gaps of over 3.5 eV were 0.8 too high; formation energies were 0.5 eV off for Schottky and Frenkel pairs, nearly all in halides, and a like calculation of neutral oxygen vacancies was 0.8 eV off; those tests had no larger supercell and no 4d or 5d guest."}, "notes": ["Charges from +6 to 0 were calculated, in a supercell of 66 atoms whose images lie 10.0 Å apart. There, at one mean-value k-point, away from Γ, VASP relaxed 21 defect structures with PBEsol, and then, with r²SCAN, the best at each charge that the defect held. A relaxation stops, often at its first step in the second functional, once it is predicted to gain under 4 meV more in the first or 8 meV in the second, and that gain is counted. One that runs out of steps may have up to 50 meV left. The size correction (after Kumagai and Oba) uses a static permittivity of 11.7 to 12.5 by axis.", "The remaining notes are on the crystal's structure and ground state.", "The gap in r²SCAN is typically 20 to 30% too narrow, by our tests."], "caution": "Some of these results are doubtful; see the notes after them.", "structure": {"cell": {"a": 3.797, "c": 18.905}, "sites": [["Y", "6c", 0, 0, 0.2415], ["O", "6c", 0, 0, 0.1213], ["F", "6c", 0, 0, 0.3696]], "relaxed_in": "r²SCAN", "starting_structure": "a measured one from the Crystallography Open Database"}, "values": {"host_band_gap_eV": 6.64, "stable_charges": [6, 5, 4, 3, 2, 1, 0], "further_charges_may_be_stable": true, "transition_levels": [{"charges": "+6/+5", "above_valence_band_eV": 0.81, "below_conduction_band_eV": 5.83}, {"charges": "+5/+4", "above_valence_band_eV": 0.9, "below_conduction_band_eV": 5.74}, {"charges": "+4/+3", "above_valence_band_eV": 1.9, "below_conduction_band_eV": 4.74}, {"charges": "+3/+2", "above_valence_band_eV": 2.22, "below_conduction_band_eV": 4.43}, {"charges": "+2/+1", "above_valence_band_eV": 4.01, "below_conduction_band_eV": 2.63}, {"charges": "+1/0", "above_valence_band_eV": 5.44, "below_conduction_band_eV": 1.2}], "formation_energy_with_fermi_level_at_valence_band_top_eV": {"+6": -8.08, "+5": -7.27, "+4": -6.37, "+3": -4.47, "+2": -2.25, "+1": 1.76, "0": 7.21}, "formation_energy_with_fermi_level_in_mid_gap_eV": 4.39, "growth_for_these_energies": {"favours_the_defect": "most", "chemical_potentials_from_elements_at_0_K_eV": {"Mo": 0.0}, "in_equilibrium_with": ["elemental Mo"]}, "unpaired_electrons": {"+6": 0, "+5": 1, "+4": 2, "+3": 1, "+2": 0, "+1": 1, "0": 0}, "capture_of_a_carrier": {"charge_before": 1, "captures": "hole", "zero_phonon_line_eV": 4.01, "relaxation_energy_eV": 1.23, "mean_phonon_energy_meV": 48, "huang_rhys_factor": 25.6, "classical_barrier_to_nonradiative_capture_eV": 1.57, "emission_peak_if_radiative_eV": 2.78, "emission_width_at_300_K_eV": 0.67}}, "ground_state": {"method": "r²SCAN", "program": "our DFT code", "energy_above_hull_meV_per_atom": 0, "magnetic_order": "none"}, "notes_on_the_results": {"notes": ["Aligned by the mean electrostatic potential, HSE06's valence-band top lies 0.75 eV below r²SCAN's, and its conduction-band bottom 0.39 eV above r²SCAN's, whose gap is 5.50 eV with the supercell's settings. Unless it is said below, a deep level stays put while those edges move, so its depth changes by that edge's shift.", "With r²SCAN, VASP also relaxed the states that are stable or nearly so in a larger supercell, of 132 atoms whose images lie 12.8 Å apart, and corrected them likewise. That changed their energies by −0.89 eV at +6, −0.51 eV at +5, −0.36 eV at +4, −0.27 eV at +3, −0.12 eV at +2, 0.00 eV at +1 and +0.03 eV at 0. The results include those changes, while the structures, the relaxation that follows a capture and any other state's energy are the first cell's. Counting from the valence-band top, the first cell alone gave (+6/+5) at 0.43 eV; (+5/+4) at 0.75 eV; (+4/+3) at 1.81 eV; (+3/+2) at 2.06 eV; (+2/+1) at 3.90 eV; (+1/0) at 5.41 eV. A still larger cell might move (+6/+5), (+5/+4), (+3/+2), (+2/+1) and the formation energy by up to as much again, either way.", "At a charge of +4, with two unpaired electrons and 80% of the atoms' spin on one Mo, it has 6 O at 2.06 to 2.12 Å and 1 F at 2.15 Å. At a charge of +3, with one unpaired electron and 82% of the atoms' spin on one Mo, it has 6 O at 2.19 Å and 2 F at 2.27 Å. At a charge of +5, with one unpaired electron and 78% of the atoms' spin on one Mo, it has 6 O at 1.90 to 2.05 Å. At a charge of +2, it has 6 O at 2.24 Å and 2 F at 2.29 Å. At a charge of +6, it has 6 O at 1.93 Å.", "At a charge of +1 the defect can capture a hole from the valence-band top, which frees 4.01 eV. The atoms then move, by 2.9 amu^½ Å in mass-weighted distance, and give 1.23 eV to phonons, so the emission peaks at 2.78 eV. Of that relaxation, 0.43 eV is the correction for the cell's size, mostly for the ions' polarisation beyond it. The motion and its forces are only those within the cell. By the forces that set off that motion, the phonons' mean energy is 48 meV, and so the Huang–Rhys factor is 26. That makes the band 0.57 eV wide at half its height in the cold, and 0.67 eV at 300 K. The two states' parabolas cross 1.6 eV up, which is the classical barrier to capture without light. Any error in HSE06's gap passes into these energies. Stiff modes rule the phonons' mean energy, so the Huang–Rhys factor is a lower bound. This isn't the light of a transition within Mo's own d or f shells, which wasn't calculated. The hole is taken from its band's edge, though by this method it first traps itself in this crystal, by 0.97 eV, which would lower the zero-phonon line by as much. In our tests in GaN, this method's emission peaks were 0.15 to 0.9 eV too low.", "Where Mo has a partly filled d or f shell, its levels are less sure, since r²SCAN misplaces such a shell. No run was made at a negative charge, since the search stops where PBEsol shows no level of the defect's own for more electrons, so such a state isn't ruled out. At a charge of +6 the correction for the cell's size is 8.0 eV. It takes the charge as a point, and hasn't been tested here at so high a charge, so what rests on that state is less sure than usual.", "With the Fermi level less than 1.59 eV above the valence-band top its energy is below zero, so it would form until it had pushed the Fermi level back.", "The size correction reaches 8.0 eV in the first supercell, so the energy at a charge of +6, +5, +4 and +3 is less sure. By this method, the last hole at a charge of +6 and +5 is bound hardly more deeply, if at all, than one that traps itself in the perfect crystal, which gains 0.97 eV with its self-interaction avoided. So it may belong or pass to the host, and those charges may not be stable. The charge +5 is stable by only 0.04 eV, which is within this method's error, so it may not be stable at all. Its structure at a charge of +1 and 0 isn't described here, and may differ by bonds that are broken or made. Each charge's spin was chosen at a k-point that splits degenerate levels, and in PBEsol unless another came close there, so a higher one may be the true one. Only its likeliest places were calculated, so a lower one may have been missed. Only the nearest neighbours are listed, so longer bonds may be left out. HSE06 often makes so wide a gap too narrow, by a few tenths of an eV or, in the widest, by over 2 eV, so levels may lie further from one edge or both than is given, and one just inside the true gap may be missed. The edges' error also passes into the formation energies of charged states, and of those with a shallow or localised carrier.", "The functionals r²SCAN, HSE06 and DD-RSH-CAM agree that this defect can turn positive (a donor level), and that it is stable at a charge of +6, +5, +4, +3, +2, +1 and 0. A level counts here however deep it is, and needn't dope the crystal. Further charges may be stable in each. Of the levels that can be compared, (+5/+4) differs most: r²SCAN, HSE06 and DD-RSH-CAM put it 14%, 15% and 25% of the way up their gaps, and differ by 11% of the gap. These results aren't independent: each hybrid starts from r²SCAN's structures and spins and tries no other charge, and r²SCAN takes HSE06's band edges.", "Across a series of dopants between the atoms in this crystal, r²SCAN, HSE06 and DD-RSH-CAM mostly agree on the trend of the levels that all three give as values. Among 5 dopants, 20 pairs of those levels have the same charges and lie at least 5% of the gap apart in some functional, and all three put 18 of these pairs in the same order. That leaves out any level that one of them doesn't settle, on which they may agree less. On whether a dopant can turn positive, negative, both or neither anywhere in the gap, they agree for 5 of the 5 whose stable charges all three give."]}, "run_times": {"this_property": ["Our DFT code, r²SCAN single point (6 atoms, 108 k-points): 3 s on 4 vCPUs (AMD EPYC).", "Our DFT code, HSE06 single point with band energies (6 atoms, 64 k-points, bands at 4 k-points): 24 s on 16 vCPUs (Intel Xeon).", "Our DFT code, r²SCAN single point with band energies (6 atoms, 256 k-points, bands at 4 k-points): 3 s on 4 vCPUs (AMD EPYC).", "Our DFT code, r²SCAN DFPT Γ-point phonons, permittivity and Born charges with their ground state (6 atoms, 108 k-points, further k-points of its own for the field's response): 9 s on 4 vCPUs (AMD EPYC).", "pydefect, finite-size charge corrections, 33 runs: 2 to 3 s each on 4 vCPUs, summing to 76 s.", "Its runs, timed or not, include those on the perfect crystal, and any on an element, but not those behind its hull of competing phases."]}}